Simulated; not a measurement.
{"material": "amorphous Hf₄₈Al₂₅La₁₆Ti₁₁ oxide", "nominal_atomic_percent": {"Al": 8.94, "Hf": 17.17, "La": 5.72, "O": 64.22, "Ti": 3.94}, "how_its_cells_were_made": "The learned potential PET-MAD-S 1.6 cooled 6 melts of about 99 atoms (starting temperature 4100 to 4500 K) at 90 to 99 K/ps, with its pressure corrected to DFT's, to 45% of their starting temperature, and then to 300 K in a few ps. VASP, in r²SCAN+rVV10 without spin, then relaxed each glass's atoms and volume at 0 K. Springs kept the hot anions from pairing. So fast a quench leaves more disorder than a real glass has, and the composition may really crystallise or unmix.", "cell": "Number 4 of 6. One cell's values scatter about the glass's.", "atoms_in_the_cell": {"Al": 8, "Hf": 17, "La": 6, "O": 63, "Ti": 4}, "structure": {"method": "A learned potential's quench, last relaxed in r²SCAN+rVV10 by our DFT code.", "cubic_cell_side_angstrom": 10.772, "positions_angstrom": {"Al": [[3.04, 10.69, 1.09], [5.82, 0.66, 10.46], [8.0, 2.57, 0.24], [6.31, 3.07, 5.59], [3.96, 2.07, 6.27], [8.62, 10.51, 1.29], [8.45, 7.35, 1.17], [4.96, 8.0, 7.16]], "Hf": [[2.91, 1.48, 9.11], [10.2, 9.7, 6.63], [0.46, 8.29, 0.68], [7.04, 6.03, 7.0], [10.76, 3.7, 0.16], [2.5, 2.81, 2.68], [10.63, 0.64, 9.76], [5.26, 3.43, 8.85], [1.25, 3.92, 7.84], [8.41, 4.65, 3.55], [4.76, 10.26, 4.8], [3.16, 7.68, 2.46], [9.73, 1.17, 4.32], [5.44, 8.43, 10.22], [8.65, 3.17, 8.11], [2.23, 8.83, 8.26], [10.28, 6.23, 6.22]], "La": [[7.08, 0.24, 7.46], [2.87, 5.72, 10.23], [5.72, 5.37, 1.63], [7.97, 8.81, 3.92], [3.52, 5.19, 5.05], [5.88, 1.91, 2.71]], "O": [[4.39, 6.43, 3.34], [1.81, 3.47, 0.92], [6.48, 4.0, 4.13], [2.08, 9.26, 1.54], [9.45, 8.02, 5.61], [6.16, 10.32, 3.47], [2.95, 2.73, 4.83], [1.69, 6.62, 1.44], [2.23, 2.2, 7.11], [10.08, 4.17, 7.15], [3.21, 0.37, 5.77], [8.93, 6.53, 7.86], [1.88, 0.59, 10.68], [4.48, 1.89, 10.38], [9.14, 1.24, 8.53], [3.41, 9.08, 3.92], [3.46, 1.0, 2.42], [1.67, 7.21, 4.04], [9.19, 10.68, 2.92], [8.65, 10.57, 5.56], [8.75, 2.73, 3.88], [6.85, 2.2, 9.55], [0.66, 10.23, 8.27], [5.79, 9.31, 6.19], [0.77, 2.4, 9.26], [0.75, 4.96, 9.53], [0.87, 10.04, 5.02], [4.3, 3.63, 2.48], [8.89, 9.27, 8.19], [8.13, 5.55, 5.47], [5.44, 1.51, 5.18], [7.57, 2.42, 6.57], [10.21, 5.53, 4.32], [10.72, 1.23, 6.16], [3.3, 8.4, 6.48], [6.4, 10.09, 9.47], [9.54, 7.42, 10.47], [8.88, 3.84, 10.0], [7.32, 3.53, 1.58], [7.07, 7.25, 10.62], [6.58, 7.72, 8.17], [10.06, 9.99, 0.33], [9.7, 1.86, 0.51], [0.85, 1.72, 3.72], [4.11, 7.79, 8.8], [1.8, 4.67, 3.37], [4.33, 7.37, 0.81], [4.91, 3.7, 6.52], [3.16, 3.79, 8.77], [7.75, 6.33, 2.49], [4.67, 10.14, 0.5], [1.53, 7.82, 9.8], [10.11, 7.5, 2.17], [6.94, 4.45, 8.11], [5.07, 4.86, 10.22], [0.83, 8.06, 6.77], [7.83, 8.97, 1.56], [1.49, 5.44, 6.55], [10.11, 4.68, 1.87], [3.31, 10.38, 8.67], [7.26, 0.89, 0.86], [4.72, 1.6, 7.85], [5.24, 6.48, 6.31]], "Ti": [[0.5, 5.8, 2.82], [1.97, 8.59, 5.15], [8.37, 7.77, 9.06], [1.62, 1.28, 5.4]]}}, "density": {"method": "The volume that VASP's r²SCAN+rVV10 gave after the learned potential's quench.", "known_error": "It was 4% from the measured density (root mean square) in 45 oxide glasses and dense films.", "g_per_cm3": 7.02}, "thermal_conductivity": {"method": "Calculated by the harmonic theory of Allen and Feldman, in r²SCAN+rVV10 without spin, by our plane-wave PAW DFT code. That relaxed the cell's atoms again at its volume, to 0.003 eV/Å, and found its force constants by perturbation theory, at 500 eV and Γ. They were interpolated to 4×4×4 wavevectors, with the long-ranged forces of the Born charges. A mode's diffusivity sums its couplings to the others by the heat flux, and we gave that sum's delta function a Gaussian's standard deviation of 1.2 meV, which is four spacings of the lower half of the modes. The modes have Bose–Einstein statistics, and the structure is frozen at every temperature. Anharmonicity, the long free paths of sound waves, any electrons' heat and a film's interfaces are left out.", "known_error": "It usually reads low, and it failed its check on films. For about 55 bulk oxide glasses at room temperature, it gave a median 0.8 of the measured value, and 0.65 to 1.1 for eight in ten. About a quarter of those were measured as diffusivities, which we multiplied by our own heat capacities. For 19 oxide and nitride films the median was 0.8 too, but that range was 0.5 to 1.6, and it predicted the changes between one laboratory's films no better than assuming none. In–Zn and In–Ga–Zn oxides read 0.45 to 0.75, and no oxide of Hf or Zr could be checked. Other temperatures are nearly unchecked, and the cold values can be much lower still, as Si₃N₄'s was at 100 K.", "at_300_k_w_per_m_k": 0.767, "along_x_y_and_z_at_300_k_w_per_m_k": [0.825, 0.727, 0.748], "by_temperature_w_per_m_k": {"100 K": 0.362, "150 K": 0.508, "200 K": 0.622, "250 K": 0.706, "300 K": 0.767, "400 K": 0.845, "500 K": 0.889, "600 K": 0.915}}, "dielectric_response": {"method": "Perturbation theory in r²SCAN+rVV10 by our DFT code, on a shifted 2×2×2 mesh, with the ions' part from the harmonic modes at Γ. One soft mode can dominate that part in a cell.", "known_error": "These weren't themselves checked against measurements. In 356 oxide cells both constants were a median 2% above those of a method in VASP, whose static constant erred by about 25% against measured oxides. That one was 1.6 to 1.8 times too high for five of nine films with much La or Zr, and only 0.4 to 0.6 of the four highest measured constants, those of Nb₂O₅, SrTa₂O₆, LaLuO₃ and a bismuth borate.", "electronic_dielectric_constant": 4.06, "static_dielectric_constant": 17.2, "mean_born_charges_e": {"Al": 2.98, "Hf": 4.85, "La": 4.23, "O": -2.38, "Ti": 4.56}}, "run_times": ["r²SCAN+rVV10 relaxation, perturbation theory with a field and Allen–Feldman sums in our DFT code (98 atoms): 706 s on 16 vCPUs (AMD EPYC)."]}